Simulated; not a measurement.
{"property": "adsorption energy", "adsorbate": "MnCp2", "adsorbate_name": "bis(cyclopentadienyl)manganese", "adsorbate_formula": "C10H10Mn", "surface": "bare Cu(111)", "series": ["Adsorption of compounds of Mn on bare Cu(111), changing the ligands", "Adsorption of the compounds MCp2 on bare Cu(111), changing the central atom M", "Adsorption of MnCp2 on the metals, nitrides and oxides that meet in selective deposition, changing the surface"], "definition": "The energy of the slab with one adsorbate, less those of the relaxed clean slab and the free adsorbate, so that a negative one means binding. It has no zero-point, thermal or spin–orbit term.", "method": "Plane-wave PAW DFT, with a dipole correction and Gaussian smearing of 0.2 eV, extrapolated to none. r²SCAN+rVV10 relaxed the slabs at a cutoff of 570 eV with a shifted 2×2 mesh, and their energies are single points with a shifted 4×4 mesh. rev-vdW-DF2 and vdW-DF2 each relaxed the lowest structure and its references again, with no search of its own (so a looser form may be lower in it) and with the slab scaled to its own lattice, at 510 eV (570 for vdW-DF2). The free adsorbate is in a box, at Γ with 0.01 eV of smearing, relaxed from a conformer that the learned potential OrbMol chose. The DFT code's cutoffs are the middle of a smooth edge, and its single points have its search for lower electronic states. Its runs with the adsorbate are spin-polarised, with a free moment.", "slab": "The slab was cut from the bulk crystal, with 4 atomic layers. The lowest 2 are held at the bulk's places. Its cell has 64 Cu, and one adsorbate on one side, which is 1.14 per nm².", "search": "The learned potential PET-MAD with D3 and another learned potential proposed poses from 240 starts and 48 further moves. DFT took a few steps in 14 trials, and went on to relax 4. The search was for the whole molecule, and didn't look for its reactions, whose products may lie much lower. A further search with PET-MAD, from 80 more starts, let the molecule's ligands slip on its metal, and DFT's trials include its best whole poses. Starts were put in contact, so a barrier may lie between the gas and a structure here.", "known_errors": "Against 16 measured energies of NH₃ and small organic molecules on Cu, Ag, Au and Pt, r²SCAN+rVV10 failed our check. It missed them by 0.22 eV on average (31% of their mean), always binding too strongly, and changes between like cases by 0.22 eV (42%). The other methods' errors in the energies were 11% in rev-vdW-DF2, 34% in vdW-DF2 and 55% in RPBE (4 cases). None of those adsorbates had Mn. Against the RPA on its own structures, on Cu, Ru, Mo and TiN, r²SCAN+rVV10 bound molecules more strongly by 0.42 eV on average (44%, in 38 cases), and atoms and radicals by 0.45 eV (12%, in 17). rev-vdW-DF2 did so by 21% and 13%. In 70 random cases, two searches that were at least as thorough as this one differed by over 0.05 eV in five (by up to 1.2 eV, or about 50%), and in a sixth only one of them found a minimum with the molecule whole. So a lower structure is missed in a few per cent or more. In 25 cases, 1.3 to 2 times the area moved the energy by 0.02 eV on average (1%), and 0.19 at most. On ten metallic faces two more held layers moved CO's and O's energies by 0.06 eV on average (2%), and by 0.13 at most.", "notes": ["Relaxed again without the slab, the molecule ended 0.34 eV below its first form in r²SCAN+rVV10, and the energies count from that lower one, which needn't be the lower in the other functionals."], "adsorption_energy_eV": {"r²SCAN+rVV10": -0.82, "rev-vdW-DF2": -0.62, "vdW-DF2": -0.51}, "agreement": "The 3 functionals agree on the sign. They span 0.31 eV, or 38% of r²SCAN+rVV10's value.", "log10_of_the_desorption_rate_per_s": {"about": "Only an estimate, which takes the binding energy for the barrier. Its prefactor of 1e16 per second is assumed, and could be off by two or three powers of ten. Each 0.1 eV of error in the energy is about another, and r²SCAN+rVV10 mostly binds too strongly, so the true rate is probably higher, and may lie outside the range. A reaction may come first.", "150 °C": {"r²SCAN+rVV10": 6, "range_over_the_functionals": [6, 10]}, "300 °C": {"r²SCAN+rVV10": 9, "range_over_the_functionals": [9, 12]}}, "in_r²SCAN+rVV10": {"geometry": {"about": "A bond here is a distance within 0.4 Å of the sum of two covalent radii, or 0.3 Å with H.", "binding": "No atom of it is within bonding distance of the surface, and it has no ordinary hydrogen bond.", "pair_that_comes_nearest_to_a_bond_ang": {"adsorbate C to surface Cu": 2.84}, "height_of_its_lowest_C_over_the_outermost_Cu_ang": 2.83, "largest_move_in_the_slab_but_for_H_ang": {"Cu": 0.02}, "shortest_distance_to_its_periodic_images_ang": 5.71}, "parts_of_the_energy_eV": {"straining_the_slab": 0.01, "straining_the_adsorbate": 0.0, "between_its_periodic_images_without_the_slab": -0.01, "joining_the_two_in_those_shapes": -0.82}, "rVV10's_term_within_the_whole_eV": -0.52, "bader_charges_e": {"net_on_the_adsorbate's_atoms": 0.09}, "dipole_of_the_free_adsorbate_debye": 0.34, "work_function_clean_and_covered_eV": [4.93, 3.66], "d_band_centre_of_the_clean_site_from_the_fermi_level_eV": {"Cu": -2.61}, "moments_muB": {"free_adsorbate": 1.0, "clean_slab": 0.0, "slab_with_the_adsorbate": 1.12, "of_which_on_the_adsorbate_by_hirshfeld": 1.12}, "structure": {"about": "In Å, from the slab's nearest atom, with z along the outward normal.", "cell_ang": [[10.07, 0.0, 0.0], [-5.035, 8.721, 0.0], [0.0, 0.0, 27.0]], "adsorbate": ["Mn -1.18 -0.55 4.55", "C -1.04 0.75 6.15", "C -2.20 -0.05 6.35", "C -1.80 -1.40 6.44", "C -0.39 -1.46 6.29", "C 0.09 -0.13 6.11", "H -1.02 1.82 6.06", "H -3.22 0.31 6.39", "H -2.46 -2.25 6.54", "H 0.20 -2.36 6.28", "H 1.12 0.16 5.99", "C -2.04 -1.57 2.84", "C -2.41 -0.21 2.84", "C -1.22 0.59 2.83", "C -0.10 -0.31 2.82", "C -0.62 -1.65 2.84", "H -2.71 -2.41 2.90", "H -3.43 0.17 2.88", "H -1.18 1.67 2.80", "H 0.94 -0.03 2.79", "H -0.03 -2.56 2.85"], "nearest_atoms_of_the_slab": ["Cu 0.00 0.00 0.00", "Cu -2.55 0.00 0.00", "Cu -1.27 2.19 -0.02", "Cu -1.27 -2.20 -0.01", "Cu -3.80 -2.19 -0.02", "Cu 1.26 -2.19 -0.02", "Cu 2.51 0.00 -0.02", "Cu -5.06 0.00 -0.01", "Cu -0.01 -4.37 -0.01", "Cu -2.53 -4.37 -0.01", "Cu -3.80 2.18 -0.01", "Cu 1.25 2.18 -0.01"]}}, "as_the_other_functionals_relaxed_it": {"rev-vdW-DF2": {"lattice_longer_by_percent": 1.3, "distance_from_its_C_to_Cu_ang": 2.99}, "vdW-DF2": {"lattice_longer_by_percent": 5.4, "distance_from_its_C_to_Cu_ang": 3.46}}, "orbital_levels_from_the_vacuum_eV": {"about": "An empty level within 1.2 eV of the vacuum is left out.", "r²SCAN+rVV10": {"free_adsorbate": {"highest_filled": -3.6, "lowest_empty": -2.49}}}, "runs_below": "They are those on the slab with its adsorbate, and any that ran out of memory. The references' had like inputs, and are left out with their warnings. The first steps were stopped after six on purpose, which the DFT code can call a failure.", "run_times": ["relaxations with a learned potential, and not DFT (85 atoms): 28 s on one shared H100.", "search for poses with the learned potential PET-MAD-S 1.6.0 and D3, 2 runs (85 atoms): 835 to 840 s each on 16 vCPUs (AMD EPYC, Intel Xeon).", "r²SCAN+rVV10 first steps from several poses in the DFT code, 4 runs (85 atoms): 1,481 to 5,063 s each on 8 vCPUs (AMD EPYC, Intel Xeon).", "r²SCAN+rVV10 relaxation, 4 runs (85 atoms): 205 to 903 s each on 8 vCPUs (AMD EPYC).", "r²SCAN+rVV10 single point, 4 runs (85 atoms): 243 to 602 s each on 32 vCPUs (AMD EPYC).", "rev-vdW-DF2 relaxation (85 atoms): 614 s on 8 vCPUs (AMD EPYC).", "rev-vdW-DF2 single point (85 atoms): 605 s on 32 vCPUs (Intel Xeon).", "vdW-DF2 relaxation (85 atoms): 1,402 s on 8 vCPUs (AMD EPYC).", "vdW-DF2 single point (85 atoms): 365 s on 32 vCPUs (AMD EPYC)."]}